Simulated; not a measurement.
{"formula": "Rb9Au3O2", "space_group": "P-3m1", "property": "optical response and colour of a metal", "method": {"name": "r²SCAN", "program": "dft", "known_error": "In our tests on 21 metals, its reflectance near 633 nm missed the measured one by 4 percentage points in the median, but by 19 to 28 in copper, TiN and AuAl₂, and in an earlier test by 38 in VN."}, "notes": ["The spectrum is that of independent particles, without local fields or spin–orbit coupling. The free electrons' damping isn't calculated, but taken as 0.1 eV. The transitions between bands are smeared by 0.1 eV, and their lifetimes, which would smooth peaks and dips, are left out.", "A reflectance is a flat surface's at normal incidence, and the colour is that of its mirror reflection in daylight. They and ε are means over polarisations. The film is free-standing and has that mean ε, and the sunlight is AM1.5G. The sphere is far smaller than the wavelength, and a value for a range is a mean over photon energy. The dip is the lowest clear local minimum from 390 to 750 nm, and its place is only rough.", "r²SCAN puts the filled d bands of Au too high, so any transitions from them begin too low, in a true metal by some tenths of an eV.", "The lowest plasmon is taken as the first energy at which ε₁ rises through zero with an ε₂ under 2, or under 5 if that zero is sharp. The strongest peak of energy loss can lie far higher."], "values": {"unscreened_plasma_energy_of_free_electrons_eV": 1.85, "least_unscreened_plasma_energy_over_polarisations_eV": 1.62, "polarisation_of_plasmon_and_onset": "across c", "lowest_plasmon_eV": 1.38, "interband_onset_eV": null, "width_of_clear_window_above_plasmon_eV": 0.0, "reflectance_percent": {"450 nm": 9, "550 nm": 5, "633 nm": 5, "650 nm": 6}, "permittivity_at_633_nm": {"ε1": 1.5, "ε2": 1.2}, "dip_in_reflectance": {"wavelength_nm": 610, "reflectance_percent": 5}, "interband_ε2": {"0.5 eV": 10, "0.75 eV": 4.3, "1 eV": 2.7, "1.25 eV": 1.5, "1.5 eV": 1.1, "2 eV": 1.1, "3 eV": 1.3, "5 eV": 4.7}, "colour_CIELAB": {"L*": 28, "a*": 6, "b*": -12, "C*": 14}, "sunlight_absorbed_by_an_opaque_piece_percent": 77, "daylight_through_a_10_nm_film_percent": 89, "width_of_hyperbolic_range_eV": 0.0, "absorption_of_a_small_sphere_in_water_um2_per_um3": {"400 to 700 nm": 7.5, "700 to 1350 nm": 22}, "mean_interband_ε2_from_800_to_2500_nm": 3.2}, "structure": {"cell": {"a": 7.874, "c": 9.664}, "sites": [["Rb", "3e", 0.5, 0, 0], ["Rb", "6i", 0.1758, 0.8242, 0.3201], ["Au", "1a", 0, 0, 0], ["Au", "2d", "1/3", "2/3", 0.6521], ["O", "2d", "1/3", "2/3", 0.168]], "relaxed_in": "r²SCAN", "starting_structure": "a calculated one from the Alexandria database"}, "ground_state": {"method": "r²SCAN", "program": "dft", "energy_above_hull_meV_per_atom": 25, "magnetic_order": "none"}, "notes_on_the_results": {"notes": ["The free electrons' plasma energy is 1.85 eV (2.0 across c and 1.6 along c). The plasmon is given for light polarised across c, where the crystal conducts best. With the transitions between bands, the lowest plasmon lies at 1.38 eV, where that polarisation's ε₁ rises through zero and ε₂, with the free electrons' part, is 1.4. By axis, the lowest plasmons are: 1.38 eV across c and 1.44 eV along c.", "Up to 8 eV, the mean ε₂ of the transitions between bands has local peaks of 1.6 at 1.8 eV, 1.5 at 2.9 eV, 4.4 at 3.8 eV and 5.0 at 4.9 eV. For light polarised across c, the ε₂ of the transitions between bands is already over 1 at 0.3 eV, the lowest energy that is looked at, so no onset is given. But it falls under 1 higher up. Counting only energies below 5 eV, it stays there longest from 2.19 eV, and that stretch ends at 2.81 eV. It is over 1 at the plasmon, so no clear window, in which it would stay under 1, opens there.", "Between 0.5 and 5 eV, a small sphere of it in water absorbs with its most prominent peak at 1.08 eV, where its cross-section for each volume is 41 μm² per μm³ and ε is −2.5 + 2.3i for the polarisation that absorbs most. By 5 eV that cross-section has risen further, to 68. The sphere's plasmon needs ε₁ near −3.5 and a small ε₂.", "From 1.38 eV to 1.44 eV, ε₁ is negative for one polarisation and positive for another, and that is the widest of several such stretches. But to count as hyperbolic it has to be larger in size than ε₂ in both, and no such range is 0.05 eV wide. Within that stretch it comes nearest at 1.42 eV, where ε is 0.28 + 1.3i across c and −0.22 + 0.92i along c."]}, "run_times": {"this_property": ["r²SCAN single point with independent-particle optics (14 atoms, 144 k-points, 213 bands, k·p interpolation between the k-points): 5.6 min on 4 vCPUs (Intel Xeon)."]}}